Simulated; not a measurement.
{"material": "amorphous SiO₂/largely crystalline HfO₂ with an oxide layer of 75% Dy and 25% Al", "family": "dipole layers between amorphous silica and largely crystalline hafnia", "design": {"dopant": "Dy", "codopant": "Al", "share": 25}, "added_cations_1e14_per_cm2": {"Al": 1.81, "Dy": 5.44}, "method": "Learned potentials made this structure. NEP89 quenched the two films, and PET-MAD relaxed them, and then, with every mass set to 25 u, melted the middle of the stack at 5000 K, held it at 3200 K for 4.5 ps, cooled it to 1400 K in 9 ps and then to 100 K, and relaxed it. r²SCAN in our DFT code at 500 eV (PAW, Γ point, dipole correction) then relaxed it for up to 12 steps, towards 0.12 eV/Å. Atoms tagged 0 stayed where the potentials put them, and those tagged 2 moved as one body. The undoped stacks' and crystalline oxides' values were calculated beforehand in our DFT code, with the same PAW files. A threshold shift is the vacuum step of a blank, which is the same stack with a layer of HfO₂, less this stack's. The learned potential is poor for open 4f shells, so it melted Y in place of Dy, and only the DFT relaxation tells the two apart. There Dy is trivalent, with its 4f electrons held in the core, so their levels are left out of the gap.", "check_against_measurements": "This method missed its check: for six elements, differences between mean shifts were 0.32 V off, where 0.25 was allowed and predicting no change gives 0.44. That supports a large change's direction, and not its size. The other quantities are unchecked. Measured with Al alone, in other stacks: +40 mV for each 10¹⁴/cm² (Suarez-Segovia et al., IEEE Electron Device Letters), and +0.12 V for 0.56 nm of its oxide (Zheng et al., IEEE Transactions on Electron Devices, 2022). Measured with Dy alone, in other stacks: about −0.25 V from a 1 nm cap, of which an unknown share reached the interface (Van Elshocht et al., Journal of Vacuum Science and Technology B 27, 209, 2009).", "limits": "There is no silicon channel, gate metal or fixed charge, and the layer was put at the interface by hand. The potentials have no explicit long-range electrostatics. PET-MAD's energies favour large dipoles more than r²SCAN's do, so it probably exaggerates differences between layers. The slab's free faces can set its gap. The melt's height is fixed by an assumed volume for each oxide, which the added thickness mostly repeats.", "note": "This is one small glass. Its step scatters from glass to glass by 0.6 to 1.2 V, depending on the layer, so only the mean of many is a prediction. A state's shares are as our DFT code divides it among the atoms, and another division would give other shares.", "caution": "Some of these results are doubtful; see the notes after them.", "zero_of_the_shifts": "The blank only adds HfO₂ to HfO₂, which should shift nothing, yet its vacuum step lies 0.26 ± 0.05 V from that of the stack with no layer, for an unknown cause. So the zero of these shifts is unsure by about that much, and those from the blank were mostly more negative than the measured ones.", "threshold_shift_of_all_cells_V": {"mean": -0.287, "standard_error": 0.082, "cells": 128, "mean_from_the_stack_with_no_layer": -0.023}, "r2SCAN": {"vacuum_step_hafnia_less_silica_eV": -2.366, "slab_gap_eV": 3.496, "highest_filled_state_shares": {"O": 0.94, "Si": 0.02, "Hf": 0.0, "Dy": 0.03, "Al": 0.0}, "lowest_empty_state_shares": {"O": 0.41, "Si": 0.0, "Hf": 0.59, "Dy": 0.0, "Al": 0.0}, "threshold_shift_V": 0.984, "largest_force_left_eV_per_angstrom": 0.114, "dopants": {"Al": {"effective_coordination_number": 3.94, "oxygen_bond_angstrom": 1.761, "share_of_its_oxygens_on_Si": 0.75, "share_of_its_oxygens_on_Hf": 0.0}, "Dy": {"effective_coordination_number": 5.13, "oxygen_bond_angstrom": 2.248, "share_of_its_oxygens_on_Si": 0.42, "share_of_its_oxygens_on_Hf": 0.54}}, "Si_O_Si_bridges": 41, "oxygens_on_one_Si": 14, "O_O_bonds": 0}, "structure_from_the_learned_potentials": {"cell_angstrom": [10.5, 10.5, 29.0], "elements": "O O O O O O O O Si O Si O O O Si O Si O O Si O Si O O Si Si Si O O O Si O O O Si O Si O O O Si O O O O O O O O Si Si Si Si O Si O O O O Si O O Si O Si O Si O O O Si Si Hf O O Hf Hf O O O O Hf O O O O O Hf O Hf O O O O Hf O O Hf O Hf O Hf O O O O O O Hf O O O O Hf Hf Hf O Hf O O Hf O O O Hf O Hf O O O Hf Hf O O Hf O Hf O O O Hf O Hf O O O Dy O O Dy Dy Dy Dy O O O Al O O O Dy Al O O", "tags": "00101010110110110010100000011110010101010110100010100010111100111010101121212222121221211112112121121212221122221211212211212212212211211112121111111111111111111111", "positions_angstrom": [[5.346, 7.885, 5.476], [6.791, 5.822, 5.877], [8.659, 10.127, 10.158], [0.037, 2.566, 6.692], [6.767, 7.609, 11.764], [3.437, 4.273, 8.111], [8.182, 5.638, 12.358], [1.665, 0.792, 5.724], [2.714, 8.26, 13.213], [6.155, 0.52, 10.075], [1.586, 2.216, 6.486], [7.388, 5.415, 9.895], [0.035, 6.58, 11.473], [2.336, 8.826, 7.223], [7.277, 10.131, 9.27], [0.371, 3.489, 12.215], [7.77, 0.373, 6.325], [4.191, 5.452, 5.853], [5.435, 5.504, 11.518], [1.474, 7.513, 7.699], [3.491, 3.624, 12.605], [8.383, 5.905, 6.146], [7.542, 0.557, 7.921], [5.347, 9.317, 7.673], [9.937, 8.491, 5.936], [5.214, 8.133, 8.788], [2.143, 9.734, 5.862], [10.092, 1.81, 10.371], [4.301, 7.957, 12.552], [4.214, 7.892, 9.962], [1.434, 7.178, 10.89], [5.153, 6.782, 7.872], [8.458, 3.424, 8.012], [2.891, 1.18, 11.824], [2.932, 2.97, 8.926], [5.407, 2.009, 12.275], [5.375, 6.476, 6.275], [6.089, 10.03, 12.49], [8.534, 5.994, 7.772], [1.857, 8.455, 11.794], [9.028, 3.075, 6.514], [7.861, 1.492, 11.794], [9.775, 4.443, 9.873], [8.937, 9.77, 6.026], [1.635, 3.4, 9.834], [9.098, 7.178, 5.4], [3.725, 9.862, 5.421], [1.899, 6.135, 6.92], [2.643, 9.574, 14.079], [8.52, 4.809, 8.882], [5.88, 8.466, 12.829], [2.922, 4.879, 6.681], [5.168, 9.394, 6.044], [10.449, 7.977, 7.391], [9.561, 7.959, 15.157], [0.84, 8.941, 5.158], [6.764, 8.57, 9.297], [2.386, 6.882, 13.919], [9.238, 9.543, 15.36], [9.212, 0.75, 11.204], [6.382, 10.398, 5.611], [2.355, 1.893, 7.873], [9.577, 6.367, 12.77], [4.085, 2.632, 10.009], [6.372, 0.866, 11.63], [8.192, 1.866, 5.817], [3.877, 2.418, 11.636], [2.261, 3.598, 5.889], [1.448, 7.378, 9.301], [8.988, 4.465, 5.662], [0.212, 3.302, 10.603], [6.951, 6.01, 11.349], [3.905, 2.361, 23.417], [1.703, 9.263, 18.092], [2.616, 4.114, 23.787], [8.031, 5.347, 16.302], [1.239, 4.113, 22.317], [0.117, 9.363, 22.021], [7.897, 5.856, 21.827], [7.892, 9.358, 21.826], [5.65, 0.697, 16.321], [3.902, 9.361, 23.418], [6.795, 2.412, 18.206], [5.37, 5.862, 22.02], [5.056, 7.611, 23.838], [9.221, 4.125, 19.976], [2.643, 9.361, 21.835], [5.481, 3.958, 18.314], [9.481, 7.804, 13.54], [0.095, 4.177, 18.458], [6.77, 9.564, 18.054], [7.861, 7.61, 23.779], [9.542, 8.968, 18.495], [4.768, 4.115, 16.4], [1.239, 7.614, 22.319], [9.497, 6.176, 18.544], [2.611, 0.611, 23.789], [2.839, 9.205, 19.725], [3.964, 4.329, 19.564], [3.907, 5.861, 23.415], [9.197, 0.565, 19.94], [6.49, 4.113, 22.312], [6.702, 0.649, 20.151], [10.302, 7.614, 23.842], [5.058, 4.112, 23.84], [2.613, 7.614, 23.791], [7.665, 0.94, 14.558], [6.657, 4.132, 20.165], [9.15, 9.361, 23.41], [2.647, 5.865, 21.834], [0.12, 2.364, 22.021], [5.366, 9.363, 22.022], [8.229, 7.24, 15.798], [9.152, 2.362, 23.411], [5.591, 0.723, 18.308], [3.006, 3.129, 16.308], [5.053, 0.612, 23.842], [2.776, 2.36, 19.66], [7.86, 0.614, 23.775], [10.3, 0.612, 23.839], [0.465, 7.578, 18.041], [7.149, 7.586, 20.162], [7.863, 4.115, 23.788], [9.75, 4.469, 16.576], [6.483, 0.613, 22.31], [7.894, 2.37, 21.827], [7.957, 9.428, 19.672], [0.122, 5.864, 22.026], [10.304, 4.111, 23.841], [1.531, 0.731, 20.102], [1.237, 0.613, 22.317], [9.152, 5.86, 23.413], [1.666, 2.653, 17.931], [1.598, 5.761, 18.118], [6.486, 7.613, 22.309], [3.891, 7.545, 19.45], [2.76, 5.948, 19.751], [4.015, 0.294, 19.513], [1.361, 7.575, 20.165], [2.645, 2.359, 21.835], [7.922, 5.756, 19.738], [5.367, 2.363, 22.022], [8.209, 2.324, 19.726], [1.47, 4.021, 20.164], [1.623, 3.732, 15.061], [0.306, 7.561, 16.081], [0.182, 0.491, 18.351], [9.601, 2.387, 18.224], [9.929, 0.194, 12.548], [2.006, 1.036, 13.706], [6.988, 9.562, 15.792], [9.856, 3.415, 14.564], [5.937, 2.278, 14.782], [0.052, 1.396, 14.845], [2.573, 6.037, 11.215], [4.169, 2.308, 18.116], [4.202, 6.674, 11.209], [3.627, 1.836, 15.052], [6.139, 8.278, 14.373], [10.227, 5.438, 13.899], [1.927, 4.938, 13.185], [9.295, 0.373, 14.187], [7.526, 3.942, 15.043], [6.876, 5.443, 17.929]]}, "structure_after_r2SCAN": {"cell_angstrom": [10.5, 10.5, 29.0], "elements": "O O O O O O O O Si O Si O O O Si O Si O O Si O Si O O Si Si Si O O O Si O O O Si O Si O O O Si O O O O O O O O Si Si Si Si O Si O O O O Si O O Si O Si O Si O O O Si Si Hf O O Hf Hf O O O O Hf O O O O O Hf O Hf O O O O Hf O O Hf O Hf O Hf O O O O O O Hf O O O O Hf Hf Hf O Hf O O Hf O O O Hf O Hf O O O Hf Hf O O Hf O Hf O O O Hf O Hf O O O Dy O O Dy Dy Dy Dy O O O Al O O O Dy Al O O", "tags": "00101010110110110010100000011110010101010110100010100010111100111010101121212222121221211112112121121212221122221211212211212212212211211112121111111111111111111111", "positions_angstrom": [[5.346, 7.885, 5.476], [6.791, 5.822, 5.877], [8.664, 10.078, 10.13], [0.037, 2.566, 6.692], [6.728, 7.566, 11.696], [3.437, 4.273, 8.111], [8.159, 5.588, 12.317], [1.665, 0.792, 5.724], [2.693, 8.187, 13.194], [6.147, 0.441, 10.072], [1.586, 2.216, 6.486], [7.358, 5.37, 9.875], [0.082, 6.441, 11.471], [2.336, 8.826, 7.223], [7.282, 10.092, 9.238], [0.305, 3.392, 12.194], [7.77, 0.373, 6.325], [4.191, 5.452, 5.853], [5.414, 5.447, 11.534], [1.474, 7.513, 7.699], [3.397, 3.444, 12.598], [8.383, 5.905, 6.146], [7.542, 0.557, 7.921], [5.347, 9.317, 7.673], [9.937, 8.491, 5.936], [5.214, 8.133, 8.788], [2.143, 9.734, 5.862], [10.08, 1.769, 10.302], [4.274, 7.933, 12.514], [4.22, 7.878, 9.964], [1.448, 7.094, 10.869], [5.153, 6.782, 7.872], [8.458, 3.424, 8.012], [2.963, 1.005, 11.692], [2.932, 2.97, 8.926], [5.411, 1.944, 12.246], [5.375, 6.476, 6.275], [6.109, 9.981, 12.515], [8.534, 5.994, 7.772], [1.828, 8.374, 11.781], [9.028, 3.075, 6.514], [7.869, 1.44, 11.758], [9.77, 4.429, 9.873], [8.937, 9.77, 6.026], [1.638, 3.38, 9.854], [9.098, 7.178, 5.4], [3.725, 9.862, 5.421], [1.899, 6.135, 6.92], [2.565, 9.506, 14.046], [8.52, 4.809, 8.882], [5.854, 8.402, 12.785], [2.922, 4.879, 6.681], [5.168, 9.394, 6.044], [10.449, 7.977, 7.391], [9.541, 7.85, 15.07], [0.84, 8.941, 5.158], [6.783, 8.532, 9.266], [2.401, 6.79, 13.875], [9.257, 9.442, 15.307], [9.22, 0.708, 11.156], [6.382, 10.398, 5.611], [2.355, 1.893, 7.873], [9.564, 6.286, 12.726], [4.101, 2.625, 9.986], [6.384, 0.8, 11.615], [8.192, 1.866, 5.817], [3.874, 2.306, 11.583], [2.261, 3.598, 5.889], [1.437, 7.337, 9.295], [8.988, 4.465, 5.662], [0.191, 3.259, 10.567], [6.922, 5.96, 11.323], [3.761, 2.102, 23.264], [1.575, 9.013, 17.967], [2.472, 3.855, 23.634], [7.955, 5.224, 16.148], [1.096, 3.854, 22.165], [-0.027, 9.104, 21.868], [7.753, 5.597, 21.674], [7.748, 9.099, 21.673], [5.559, 0.531, 16.16], [3.758, 9.102, 23.265], [6.673, 2.166, 18.064], [5.226, 5.603, 21.867], [4.912, 7.352, 23.686], [9.076, 3.872, 19.83], [2.499, 9.102, 21.682], [5.371, 3.72, 18.174], [9.464, 7.742, 13.45], [-0.045, 3.926, 18.313], [6.684, 9.364, 17.878], [7.717, 7.351, 23.626], [9.418, 8.705, 18.37], [4.685, 3.868, 16.252], [1.095, 7.355, 22.166], [9.383, 5.938, 18.434], [2.467, 0.352, 23.636], [2.712, 8.948, 19.577], [3.836, 4.096, 19.413], [3.763, 5.602, 23.262], [9.059, 0.31, 19.777], [6.347, 3.854, 22.16], [6.554, 0.397, 20.002], [10.158, 7.355, 23.69], [4.914, 3.853, 23.687], [2.469, 7.355, 23.638], [7.694, 0.882, 14.517], [6.515, 3.888, 20.02], [9.006, 9.102, 23.257], [2.503, 5.606, 21.681], [-0.024, 2.104, 21.868], [5.222, 9.104, 21.87], [8.203, 7.136, 15.697], [9.008, 2.103, 23.258], [5.46, 0.488, 18.14], [2.886, 2.932, 16.178], [4.909, 0.354, 23.689], [2.63, 2.11, 19.502], [7.716, 0.355, 23.622], [10.156, 0.353, 23.686], [0.356, 7.329, 17.919], [7.0, 7.333, 20.009], [7.719, 3.856, 23.635], [9.622, 4.272, 16.452], [6.339, 0.354, 22.157], [7.75, 2.111, 21.674], [7.819, 9.173, 19.512], [-0.021, 5.605, 21.873], [10.161, 3.852, 23.688], [1.388, 0.478, 19.952], [1.093, 0.354, 22.164], [9.008, 5.601, 23.26], [1.538, 2.41, 17.793], [1.472, 5.506, 17.983], [6.342, 7.354, 22.156], [3.755, 7.287, 19.298], [2.63, 5.693, 19.603], [3.876, 0.023, 19.328], [1.229, 7.32, 20.026], [2.501, 2.1, 21.682], [7.791, 5.508, 19.583], [5.224, 2.104, 21.869], [8.08, 2.066, 19.571], [1.333, 3.767, 20.026], [1.539, 3.648, 14.972], [0.281, 7.395, 15.961], [0.046, 0.227, 18.183], [9.466, 2.141, 18.08], [9.955, 0.165, 12.5], [1.946, 0.946, 13.532], [6.985, 9.475, 15.659], [9.774, 3.293, 14.417], [5.855, 2.17, 14.677], [0.065, 1.311, 14.808], [2.599, 5.969, 11.174], [4.057, 2.081, 17.998], [4.208, 6.636, 11.183], [3.528, 1.676, 14.922], [6.117, 8.136, 14.313], [10.18, 5.368, 13.881], [1.883, 4.859, 13.129], [9.316, 0.292, 14.158], [7.442, 3.841, 14.89], [6.785, 5.181, 17.767]]}, "notes_on_the_results": {"known_limit": "Where our DFT code holds a lanthanide's 4f shell in the core, it uses pslibrary's PAW files with an added f projector. That projector was set by agreement with VASP, so a repeat in VASP isn't wholly independent. "}, "run_times": ["melt and quench of 2 cells with the learned potential PET-MAD, 64 runs (164 atoms): 2,226 to 5,604 s each on 4 vCPUs (AMD EPYC, Intel Xeon).", "r²SCAN relaxation in our DFT code, 128 runs (164 atoms): 126 to 999 s each on 16 vCPUs (AMD EPYC, Intel Xeon).", "HSE06 single point in our DFT code, 4 runs (164 atoms): 630 to 1,630 s each on 16 vCPUs (AMD EPYC, Intel Xeon)."]}